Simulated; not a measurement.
{"formula": "AuOF", "space_group": "R-3", "property": "point defect", "of": {"defect": "F vacancy"}, "method": {"name": "HSE06 supercell at one k-point, with the atoms held where r²SCAN left them after a search in PBEsol, and corrected for its size", "program": "VASP 6.6.1, with our DFT code for the band gap and the permittivities, and pydefect 0.10.1 for the correction", "known_error": "Seven anion vacancies' levels were 0.5 eV from measured ones on average."}, "notes": ["Charges from +1 to −1 were calculated, in a supercell of 72 atoms whose images lie 11.3 Å apart. There, at one mean-value k-point, away from Γ, VASP relaxed six defect structures with PBEsol, and then, with r²SCAN, the best at each charge that the defect held. A relaxation stops, often at its first step in the second functional, once it is predicted to gain under 4 meV more in the first or 8 meV in the second, and that gain is counted. One that runs out of steps may have up to 50 meV left. The size correction (after Kumagai and Oba) uses a static permittivity of 4.9 to 5.1 by axis.", "Only the nearest neighbours are listed, so longer bonds may be left out.", "The remaining notes are on the crystal's structure and ground state.", "In our tests on compounds of Rh, Ir, Pd, Pt or Au with oxygen or a halogen, the gap in r²SCAN was typically 30 to 50% narrower than HSE06's, which may itself be too wide."], "caution": "Some of these results are doubtful; see the notes after them.", "structure": {"cell": {"a": 13.35, "c": 6.239}, "sites": [["Au", "18f", 0.0537, 0.4658, 0.1795], ["O", "18f", 0.0054, 0.5837, 0.1201], ["F", "18f", 0.0725, 0.2136, 0.7899]], "relaxed_in": "r²SCAN", "starting_structure": "a guess, made by putting other elements into another crystal's structure, and relaxing or resizing it with learned potentials"}, "values": {"host_band_gap_eV": 3.23, "stable_charges": [1, 0, -1], "transition_levels": [{"charges": "+1/0", "above_valence_band_eV": 1.25, "below_conduction_band_eV": 1.98}, {"charges": "0/-1", "above_valence_band_eV": 2.84, "below_conduction_band_eV": 0.39}]}, "ground_state": {"method": "r²SCAN", "program": "our DFT code", "energy_above_hull_meV_per_atom": 0, "magnetic_order": "none"}, "notes_on_the_results": {"notes": ["VASP then ran HSE06 on three of the defect's structures and on the perfect cell, with the atoms held. Those are the states that were stable in r²SCAN or might become so, and the hybrid hasn't tested any other charge. The valence-band top is the perfect cell's highest level, moved by r²SCAN's step from its k-point to the true top, and the gap of 3.2 eV is HSE06's by our DFT code. These values leave out spin–orbit coupling, which narrows the ground state's gap by 0.03 eV.", "As the Fermi level rises through the gap, the defect's charge goes from +1 to 0, then −1. (+1/0) lies 1.25 eV above the valence-band top and 1.98 eV below the conduction-band bottom. (0/−1) lies 2.84 eV above the valence-band top and 0.39 eV below the conduction-band bottom.", "Counting from the valence-band top, the study from r²SCAN's energies, in the same gap, has (+1/0) at 1.44 eV; (0/−1) at 2.71 eV.", "At a charge of +1, one F atom nearby moves 1.2 Å, to lie between two empty sites, and then has 2 Au at 2.05 to 2.11 Å. At a charge of 0, with one unpaired electron and 87% of the atoms' spin on one Au and one O, its nearest Au (at first 1.92 Å away) moves about 0.05 Å inwards. At a charge of −1, its nearest Au (at first 1.92 Å away) moves about 0.2 Å inwards.", "At a charge of −1, HSE06 leaves a force of 0.8 eV/Å, net of any in the perfect cell, on an atom, so that state might gain up to some tenths of an eV by relaxing.", "HSE06 often makes so wide a gap too narrow, by a few tenths of an eV or, in the widest, by over 2 eV, so levels may lie further from one edge or both than is given, and one just inside the true gap may be missed."]}, "run_times": {"this_property": ["Our DFT code, r²SCAN single point (18 atoms, 32 k-points): 9 s on 4 vCPUs (AMD EPYC).", "Our DFT code, HSE06 single point with band energies (18 atoms, 32 k-points, bands at 2 k-points): 71 s on 16 vCPUs (AMD EPYC).", "Our DFT code, r²SCAN single point with band energies (18 atoms, 80 k-points, bands at 4 k-points): 12 s on 4 vCPUs (AMD EPYC).", "Our DFT code, r²SCAN DFPT Γ-point phonons, permittivity and Born charges with their ground state (18 atoms, 54 k-points, further k-points of its own for the field's response): 44 s on 16 vCPUs (AMD EPYC).", "pydefect, finite-size charge corrections, 7 runs: 2 to 3 s each on 4 vCPUs (AMD EPYC), summing to 15 s.", "Its runs, timed or not, include those on the perfect crystal, and the semilocal search for the defect's structures."]}}